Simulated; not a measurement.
{"formula": "CsSc(HPO4)2", "space_group": "P2_1/c", "property": "effective masses", "method": {"name": "r²SCAN without spin–orbit coupling or phonons, as the bare bands' conductivity masses, averaged over each edge's carriers at 300 K", "program": "The DFT code and BoltzTraP2 26.3.1"}, "notes": ["A carrier's mass is the harmonic mean over directions.", "The distance to the next band is the least at one k-point, among the states within 0.1 eV of the edge.", "A density-of-states mass gives the effective density of states at 300 K, and can lie under the conductivity mass where a band isn't parabolic.", "Values are capped at 50 mₑ. A heavier mass is only rough, and the interpolation's noise can make it far too light.", "The remaining notes are on the crystal's structure and ground state.", "The gap in r²SCAN is typically 20 to 30% too narrow, by our tests."], "caution": "Some of these results are doubtful; see the notes after them.", "structure": {"cell": {"a": 5.375, "b": 9.2, "c": 14.684, "beta": 94.25}, "sites": [["Cs", "4e", 0.2355, 0.0032, 0.3899], ["Sc", "4e", 0.2503, 0.0362, 0.8487], ["H", "4e", 0.2403, 0.7061, 0.5449], ["H", "4e", 0.3326, 0.1979, 0.6714], ["P", "4e", 0.2191, 0.1522, 0.0611], ["P", "4e", 0.2714, 0.7453, 0.191], ["O", "4e", 0.0501, 0.6152, 0.4201], ["O", "4e", 0.064, 0.6489, 0.7091], ["O", "4e", 0.2378, 0.5966, 0.2331], ["O", "4e", 0.2438, 0.1758, 0.9599], ["O", "4e", 0.2595, 0.7084, 0.0839], ["O", "4e", 0.2803, 0.1915, 0.6053], ["O", "4e", 0.4063, 0.0443, 0.1036], ["O", "4e", 0.4694, 0.193, 0.7805]], "relaxed_in": "r²SCAN", "starting_structure": "a measured one from the Crystallography Open Database"}, "values": {"electron_mass_mₑ": 27, "electron_masses_by_direction_mₑ": {"along a": 11, "normal to the ab plane": "over 50", "along b": "over 50"}, "electron_density_of_states_mass_mₑ": 16, "effective_density_of_conduction_states_at_300_K_per_cm3": 1.6e+21, "conduction_bottom_at": "Γ", "distance_to_the_next_conduction_band_eV": 0.0, "hole_mass_mₑ": 7.1, "hole_masses_by_direction_mₑ": {"along a": 2.9, "normal to the ab plane": 24, "along b": 28}, "hole_density_of_states_mass_mₑ": 5.6, "effective_density_of_valence_states_at_300_K_per_cm3": 3.3e+20, "valence_top_at": "Γ", "distance_to_the_next_valence_band_eV": 0.0}, "ground_state": {"method": "r²SCAN", "program": "dft", "energy_above_hull_meV_per_atom": 0, "magnetic_order": "none"}, "notes_on_the_results": {"notes": ["Electrons, whose edge lies at Γ: 11.3 mₑ along a, 68 normal to the ab plane and 110 along b, with a harmonic mean of 26.7. Their density-of-states mass, with all bands and valleys, is 15.9 mₑ. At the edge's own wavevector, the next band lies 0.03 eV higher. Among the states within 0.1 eV of the edge, that vertical distance falls to zero."], "on_the_method": {"known_error": "We have no test on bands as narrow as its electrons' and holes', whose masses depend strongly on the functional, and whose real carriers often hop as small polarons."}}, "run_times": {"this_property": ["r²SCAN single point with band energies, 6 runs (56 atoms, 16 k-points): from 10 s (bands at 1 k-point) to 1.8 min (bands at 320 k-points) on 16 vCPUs (AMD EPYC), summing to 5.2 min.", "BoltzTraP2, band interpolation and Boltzmann transport (56 atoms, 22 bands, 139 irreducible k-points): 4 s on 4 vCPUs (Intel Xeon).", "Together these used 83 vCPU-minutes."]}}